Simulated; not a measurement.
{"formula": "Cd4Te3Se", "space_group": "Pmm2", "property": "point defect", "of": {"defect": "Te vacancy", "site": ["Te", "1c", 0.5, 0, 0.2603]}, "method": {"name": "DD-RSH-CAM supercell at one k-point, with the atoms held where r²SCAN+rVV10 left them after a search in PBEsol, and corrected for its size", "program": "VASP 6.6.1, with our DFT code for the band gap and the permittivities, and pydefect 0.10.1 for the correction", "known_error": "Seven anion vacancies' levels were 0.2 eV from measured ones on average."}, "notes": ["The remaining notes are on the crystal's structure and ground state.", "Without spin–orbit coupling, a narrow gap in r²SCAN+rVV10 of a compound of Sb, Te, Hg or Tl can be too wide as well as too narrow.", "With spin–orbit coupling a gap in r²SCAN+rVV10 is usually too narrow, so it needn't be nearer the real one than the gap without."], "caution": "Some of these results are doubtful; see the notes after them.", "values": {"host_band_gap_eV": 1.78, "stable_charges": [2, 0], "further_charges_may_be_stable": true, "transition_levels": [{"charges": "+2/0", "above_valence_band_eV": 1.13, "below_conduction_band_eV": 0.65}]}, "structure": {"cell": {"a": 4.538, "b": 9.084, "c": 6.394}, "sites": [["Cd", "1a", 0, 0, 0], ["Cd", "1b", 0, 0.5, 0.0353], ["Cd", "2h", 0.5, 0.2618, 0.5], ["Te", "1c", 0.5, 0, 0.2603], ["Te", "2g", 0, 0.2581, 0.7595], ["Se", "1d", 0.5, 0.5, 0.2581]], "relaxed_in": "r²SCAN+rVV10", "starting_structure": "a calculated one from the Materials Project"}, "ground_state": {"method": "r²SCAN+rVV10", "program": "our DFT code", "energy_above_hull_meV_per_atom": 8, "magnetic_order": "none"}, "notes_on_the_results": {"notes": ["Charges from +2 to 0 were calculated, in a supercell of 48 atoms whose images lie 11.1 Å apart. There, at one mean-value k-point, away from Γ, VASP relaxed eight defect structures with PBEsol, and then, with r²SCAN+rVV10, the best at each charge that the defect held. A relaxation stops, often at its first step in the second functional, once it is predicted to gain under 4 meV more in the first or 8 meV in the second, and that gain is counted. One that runs out of steps may have up to 50 meV left. The size correction (after Kumagai and Oba) uses a static permittivity of 10.4 to 10.5 by axis. Of two sites it is on the one that is lowest at a charge of +2, by 0.13 eV in PBEsol. Its other charges were started only there, and on another site its levels may differ.", "VASP then ran DD-RSH-CAM on three of the defect's structures and on the perfect cell, with the atoms held. Those are the states that were stable in r²SCAN or might become so, and the hybrid hasn't tested any other charge. The valence-band top is the perfect cell's highest level, moved by r²SCAN's step from its k-point to the true top, and the gap of 1.8 eV is DD-RSH-CAM's by our DFT code. These values leave out spin–orbit coupling, which narrows the ground state's gap by 0.21 eV. DD-RSH-CAM's share of exact exchange falls from 100% at short range to 14% at long range, which is the inverse of the crystal's electronic permittivity, and is half way between at 0.4 Å.", "As the Fermi level rises through the gap, the defect's charge goes from +2 to 0. (+2/0) lies 1.13 eV above the valence-band top and 0.65 eV below the conduction-band bottom. It takes more than one electron at once (negative U), and there the charge +1 lies 0.49 eV higher. No negative state was found to be stable in the gap.", "Counting from the valence-band top, the study from r²SCAN+rVV10's energies, in HSE06's gap of 1.4 eV, has (+2/0) at 0.76 eV. That puts (+2/0) 0.63 eV below HSE06's conduction-band bottom.", "At a charge of +2, its 4 nearest Cd (at first 2.82 Å away) move about 0.7 Å outwards. At a charge of 0, its 4 nearest Cd (at first 2.82 Å away) move by up to 0.5 Å outwards and 0.9 Å inwards.", "No run was made at a negative charge, since the search stops where PBEsol shows no level of the defect's own for more electrons, so such a state isn't ruled out."]}, "run_times": {"this_property": ["Our DFT code, r²SCAN DFPT permittivity and Born charges with their ground state (8 atoms, 96 k-points, 576-point k-mesh for the density and further k-points of its own for the field's response): 66 s on 16 vCPUs (AMD EPYC).", "Our DFT code, RPA@r²SCAN dielectric matrix at one q-point with its ground state (8 atoms, 2 k-points, 1,100 empty bands, 150 eV screening cutoff): 11 s on 16 vCPUs (AMD EPYC).", "Our DFT code, DD-RSH-CAM single point (8 atoms, 72 k-points): 2.3 min on 16 vCPUs (Intel Xeon).", "Our DFT code, DD-RSH-CAM's screened stand-in single point with band energies (8 atoms, 72 k-points, bands at 1 k-point): 98 s on 16 vCPUs (AMD EPYC).", "Our DFT code, r²SCAN single point, 2 runs (8 atoms): 12 s (36 k-points) and 19 s (140 k-points) on 4 vCPUs.", "Our DFT code, r²SCAN single point with band energies, 3 runs (8 atoms): from 8 s (36 k-points, bands at 4 k-points) to 22 s (36 k-points, bands at 78 k-points) on 4 vCPUs, summing to 50 s.", "Our DFT code, HSE06 single point with band energies (8 atoms, 72 k-points, bands at 1 k-point): 98 s on 16 vCPUs (AMD EPYC).", "Our DFT code, r²SCAN DFPT Γ-point phonons, permittivity and Born charges with their ground state (8 atoms, 96 k-points, 350-point k-mesh for the density and further k-points of its own for the field's response): 18 min on 4 vCPUs (Intel Xeon 6975P-C).", "pydefect, finite-size charge corrections, 9 runs: 1 to 4 s each on 4 vCPUs, summing to 19 s.", "Its runs, timed or not, include those on the perfect crystal, and the semilocal search for the defect's structures."]}}